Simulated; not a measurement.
{"formula": "Y3Mg9Ag2", "space_group": "Immm", "property": "Bader charges", "method": {"name": "r²SCAN, with Bader's analysis of the density", "program": "our DFT code", "known_error": "In our tests on over 100 crystals, our DFT code's and VASP's mean charges of an element differed by 0.01 e in the median, and by about 0.3 e at most, in perchlorates, where our DFT code's match a calculation with all the electrons."}, "notes": ["Sites are numbered by element in the order of the structure's list, and are given only where an element's atoms differ by 0.05 e or more.", "A Bader charge is not an oxidation state: in a salt it's usually smaller, and in an alloy it also counts how the atoms share the space.", "Our own script averages the atoms' charges, and gives any maximum of the density on a bond between two like atoms of a non-metal or metalloid to those atoms.", "Electrons between the atoms, as in an electride, count as an atom's unless the density has a maximum there."], "structure": {"cell": {"a": 4.903, "b": 11.078, "c": 12.292}, "sites": [["Y", "2a", 0, 0, 0], ["Y", "4i", 0, 0, 0.2913], ["Mg", "2d", 0.5, 0, 0.5], ["Mg", "8l", 0, 0.2749, 0.1351], ["Mg", "8l", 0, 0.3675, 0.3665], ["Ag", "4h", 0, 0.1569, 0.5]], "relaxed_in": "r²SCAN", "starting_structure": "a calculated one from the Alexandria database"}, "values": {"mean_charges_e": {"Y": 1.28, "Mg": 0.29, "Ag": -2.86}, "charges_of_unlike_sites_e": {"Y1": 1.04, "Y2": 1.39, "Mg1": 1.17, "Mg2": 0.65, "Mg3": -0.29}, "mean_basin_volumes_Å3": {"Y": 21.4, "Mg": 19.3, "Ag": 44.7}, "electrons_outside_the_atoms_per_formula_unit": 0.73}, "ground_state": {"method": "r²SCAN", "program": "our DFT code", "energy_above_hull_meV_per_atom": 65, "magnetic_order": "none"}, "notes_on_the_results": {"notes": ["The density has maxima away from the nuclei, whose 0.73 electrons per formula unit belong to no atom.", "The basins leave out 2% of the cell, where the density is under 0.001 electrons per bohr³ or belongs to no atom."]}, "run_times": {"this_property": ["Our DFT code, r²SCAN single point with Bader charges (14 atoms, 320 k-points): 19 s on 16 vCPUs (AMD EPYC)."]}}